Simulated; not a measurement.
{"material": "amorphous SiO₂/largely crystalline HfO₂ with an oxide layer of Gd, at 3.6×10¹⁴ cations/cm²", "family": "thinner and thicker dipole layers between amorphous silica and largely crystalline hafnia", "design": {"dopant": "Gd", "codopant": null, "share": 50, "cations": 4}, "added_cations_1e14_per_cm2": {"Gd": 3.63}, "method": "Learned potentials made this structure. NEP89 quenched the two films, and PET-MAD relaxed them, and then, with every mass set to 25 u, melted the middle of the stack at 5000 K, held it at 3200 K for 4.5 ps, cooled it to 1400 K in 9 ps and then to 100 K, and relaxed it. r²SCAN in VASP at 420 eV (PAW, Γ point, dipole correction) then relaxed it for up to 12 steps, towards 0.12 eV/Å. Atoms tagged 0 stayed where the potentials put them, and those tagged 2 moved as one body. A threshold shift is the vacuum step of a blank, which is the same stack with a layer of HfO₂, less this stack's. The learned potential is poor for open 4f shells, so it melted Y in place of Gd, and only the DFT relaxation tells the two apart. There Gd is trivalent, with its 4f electrons held in the core, so their levels are left out of the gap. Our DFT code has no PAW file of Eu, Gd or Yb with 4f in the core, so VASP calculated these cells. The undoped ones are our DFT code's. The blank's layer has as many cations as this one. What HSE06 adds to the blank is taken from a blank with eight. No cell was tested for whether bonds still join the silica to the hafnia.", "check_against_measurements": "At this dose the method failed its check. With La, Al and Y, mean shifts from the blank were 0.165 V off, where predicting no shift gives 0.166, though the three came out in the measured order. From the stack with no layer, which wasn't the check's zero, they were 0.05 V off. The measured values were interpolated or scaled from other doses, and the other elements and quantities are unchecked at this one. Measured with Gd alone, in other stacks: about −0.35 V from a cap of unknown dose, though +0.11 V without the gate's silicon overlayer (Caraveo-Frescas et al., Applied Physics Letters, 2012).", "limits": "There is no silicon channel, gate metal or fixed charge, and the layer was put at the interface by hand. The potentials have no explicit long-range electrostatics. PET-MAD's energies favour large dipoles more than r²SCAN's do, so it probably exaggerates differences between layers. The slab's free faces can set its gap. The melt's height is fixed by an assumed volume for each oxide, which the added thickness mostly repeats.", "note": "This is one small glass. Its step scatters from glass to glass by 0.6 to 1.2 V, depending on the layer, so only the mean of many is a prediction. A state's shares are of its weight inside VASP's PAW spheres, and another division would give other shares.", "zero_of_the_shifts": "The blank only adds HfO₂ to HfO₂, which should shift nothing, yet its vacuum step lies 0.21 ± 0.05 V from that of the stack with no layer, for an unknown cause. So the zero of these shifts is unsure by about that much, and those from the blank were mostly more negative than the measured ones.", "threshold_shift_of_all_cells_V": {"mean": -0.266, "standard_error": 0.08, "cells": 127, "mean_from_the_stack_with_no_layer": -0.051}, "r2SCAN": {"vacuum_step_hafnia_less_silica_eV": -1.195, "slab_gap_eV": 4.428, "highest_filled_state_shares": {"Si": 0.0, "O": 0.92, "Hf": 0.07, "Gd": 0.01}, "lowest_empty_state_shares": {"Si": 0.0, "O": 0.15, "Hf": 0.84, "Gd": 0.01}, "threshold_shift_V": -0.63, "largest_force_left_eV_per_angstrom": 0.068, "dopants": {"Gd": {"effective_coordination_number": 5.12, "oxygen_bond_angstrom": 2.298, "share_of_its_oxygens_on_Si": 0.48, "share_of_its_oxygens_on_Hf": 0.67}}, "Si_O_Si_bridges": 43, "oxygens_on_one_Si": 10, "O_O_bonds": 0}, "structure_from_the_learned_potentials": {"cell_angstrom": [10.5, 10.5, 28.0], "elements": "Si O Si O O O O O O Si O O Si O O O Si O O O Si O O O Si O O O O O Si O Si Si Si Si Si Si O O O O O Si Si O O O Si O O Si O Si Si O O Si O Si O O O O Si O O O O O Si O O Hf O O O O O O O O Hf Hf O Hf O O Hf O O O O O O O O O Hf Hf Hf Hf Hf Hf Hf O Hf O O O O O Hf Hf Hf Hf O O O Hf O O O Hf O O O Hf O O O O O Hf Hf O O O O Hf O Hf O O Gd Gd Gd O O O O O O Gd", "tags": "0010100110000100011111110000010100001110001101101101011001100100011011102112212211121121212121122212121112211112112122112222112222121221121212211111111111", "positions_angstrom": [[4.132, 8.754, 5.992], [2.688, 8.373, 5.29], [10.378, 9.432, 12.713], [7.721, 10.191, 6.353], [5.548, 8.92, 10.827], [3.812, 10.216, 6.6], [1.936, 1.716, 6.11], [3.87, 2.889, 10.384], [4.862, 7.841, 14.11], [5.612, 3.394, 6.704], [0.353, 2.418, 8.2], [10.269, 0.332, 6.706], [8.254, 7.881, 8.527], [9.284, 2.483, 10.453], [8.756, 3.938, 7.962], [3.432, 5.638, 8.41], [9.342, 2.672, 8.793], [2.395, 2.379, 13.046], [3.152, 8.159, 11.918], [5.97, 10.282, 13.451], [3.925, 8.932, 10.73], [6.363, 3.764, 10.902], [5.494, 1.316, 9.705], [1.723, 6.433, 10.329], [0.407, 1.832, 6.662], [3.043, 1.366, 8.38], [9.001, 9.326, 8.51], [4.945, 4.82, 6.28], [0.233, 7.231, 5.611], [0.592, 8.357, 11.7], [9.237, 6.753, 6.05], [3.561, 8.077, 9.432], [8.638, 3.799, 6.335], [2.546, 6.866, 9.035], [3.883, 5.871, 6.855], [1.753, 7.31, 6.137], [1.772, 7.263, 11.792], [6.494, 1.35, 13.652], [3.409, 10.487, 10.637], [9.83, 2.774, 5.834], [2.514, 5.866, 5.96], [5.71, 3.415, 8.308], [9.664, 8.488, 13.798], [1.123, 1.541, 13.638], [7.04, 8.724, 6.134], [5.194, 2.272, 13.53], [7.074, 8.001, 12.64], [8.46, 1.379, 8.316], [5.503, 2.958, 9.837], [9.48, 10.493, 11.792], [4.424, 7.41, 6.88], [6.64, 7.748, 11.059], [5.634, 8.903, 5.33], [6.436, 5.09, 11.885], [9.155, 1.607, 11.892], [9.16, 6.843, 7.673], [8.917, 5.226, 5.622], [3.842, 1.28, 9.795], [7.936, 7.677, 10.089], [3.354, 1.25, 6.811], [6.888, 8.104, 7.655], [1.816, 6.049, 12.818], [7.098, 3.296, 6.038], [4.581, 2.198, 6.3], [8.854, 0.055, 7.466], [0.163, 10.368, 16.976], [1.027, 10.426, 13.372], [1.863, 7.658, 7.757], [7.834, 5.378, 12.587], [5.975, 6.3, 10.86], [6.173, 8.753, 13.844], [8.114, 7.74, 5.387], [9.134, 1.522, 22.656], [6.947, 1.704, 17.134], [8.115, 3.369, 17.058], [6.325, 1.519, 22.706], [9.135, 5.024, 22.653], [5.244, 8.72, 18.273], [1.395, 3.271, 20.894], [3.89, 8.52, 22.657], [2.852, 10.437, 16.968], [7.119, 8.445, 15.134], [4.874, 5.988, 14.858], [10.429, 10.269, 22.282], [7.001, 1.397, 15.189], [4.222, 3.234, 18.543], [3.885, 1.527, 22.652], [2.81, 5.023, 19.03], [7.763, 1.521, 21.183], [5.515, 3.311, 16.822], [3.926, 6.77, 20.697], [7.742, 10.248, 17.23], [9.141, 8.522, 22.656], [2.857, 3.22, 17.089], [5.137, 5.133, 12.889], [3.882, 5.024, 22.657], [6.324, 5.02, 22.707], [3.92, 3.278, 20.697], [6.81, 4.993, 17.249], [5.179, 6.771, 22.283], [6.93, 8.375, 17.219], [2.514, 5.022, 21.181], [9.446, 3.297, 18.622], [9.468, 6.737, 18.577], [4.14, 6.77, 18.48], [6.645, 3.271, 20.893], [10.432, 6.771, 22.278], [0.301, 6.57, 16.93], [5.314, 5.007, 18.713], [8.012, 1.606, 18.998], [8.143, 6.715, 16.974], [9.171, 3.27, 20.699], [1.494, 5.0, 17.456], [1.368, 1.502, 17.31], [7.762, 5.021, 21.182], [3.962, 10.282, 18.604], [9.174, 10.269, 20.699], [1.076, 5.022, 22.704], [5.496, 6.692, 16.856], [9.356, 10.274, 18.556], [1.075, 1.52, 22.71], [6.332, 8.522, 22.708], [6.649, 10.27, 20.891], [5.175, 3.271, 22.28], [6.722, 5.361, 15.152], [2.796, 8.481, 18.992], [6.65, 6.772, 20.896], [5.182, 10.269, 22.281], [1.398, 10.271, 20.894], [3.925, 10.268, 20.7], [7.973, 8.392, 19.008], [9.175, 6.772, 20.696], [2.895, 6.592, 16.93], [2.518, 8.522, 21.183], [2.511, 1.522, 21.183], [2.757, 1.536, 19.054], [8.038, 5.048, 19.006], [1.401, 6.773, 20.889], [0.114, 5.036, 18.962], [10.425, 3.27, 22.283], [0.346, 3.339, 17.101], [7.767, 8.521, 21.184], [1.082, 8.52, 22.706], [10.468, 8.512, 18.738], [8.412, 6.748, 14.205], [3.099, 4.333, 12.437], [1.436, 8.523, 17.134], [10.274, 2.194, 12.95], [3.434, 4.591, 14.668], [5.265, 1.331, 18.309], [0.008, 1.513, 18.856], [7.669, 1.715, 12.554], [1.488, 1.72, 15.221], [3.702, 2.518, 15.07]]}, "structure_after_r2SCAN": {"cell_angstrom": [10.5, 10.5, 28.0], "elements": "Si O Si O O O O O O Si O O Si O O O Si O O O Si O O O Si O O O O O Si O Si Si Si Si Si Si O O O O O Si Si O O O Si O O Si O Si Si O O Si O Si O O O O Si O O O O O Si O O Hf O O O O O O O O Hf Hf O Hf O O Hf O O O O O O O O O Hf Hf Hf Hf Hf Hf Hf O Hf O O O O O Hf Hf Hf Hf O O O Hf O O O Hf O O O Hf O O O O O Hf Hf O O O O Hf O Hf O O Gd Gd Gd O O O O O O Gd", "tags": "0010100110000100011111110000010100001110001101101101011001100100011011102112212211121121212121122212121112211112112122112222112222121221121212211111111111", "positions_angstrom": [[4.132, 8.754, 5.992], [2.688, 8.373, 5.29], [10.329, 9.413, 12.528], [7.721, 10.191, 6.353], [5.51, 8.939, 10.682], [3.812, 10.216, 6.6], [1.936, 1.716, 6.11], [3.82, 2.94, 10.293], [4.689, 7.85, 14.077], [5.612, 3.394, 6.704], [0.353, 2.418, 8.2], [10.269, 0.332, 6.706], [8.254, 7.881, 8.527], [9.258, 2.51, 10.433], [8.756, 3.938, 7.962], [3.432, 5.638, 8.41], [9.342, 2.672, 8.793], [2.272, 2.322, 12.703], [3.136, 8.198, 11.897], [5.738, 10.219, 13.175], [3.885, 8.977, 10.696], [6.331, 3.773, 10.874], [5.456, 1.323, 9.747], [1.812, 6.358, 10.366], [0.407, 1.832, 6.662], [3.043, 1.366, 8.38], [9.001, 9.326, 8.51], [4.945, 4.82, 6.28], [0.233, 7.231, 5.611], [0.574, 8.332, 11.546], [9.237, 6.753, 6.05], [3.5, 8.119, 9.41], [8.638, 3.799, 6.335], [2.546, 6.866, 9.035], [3.883, 5.871, 6.855], [1.753, 7.31, 6.137], [1.774, 7.28, 11.785], [6.254, 1.287, 13.323], [3.347, 10.519, 10.641], [9.83, 2.774, 5.834], [2.514, 5.866, 5.96], [5.71, 3.415, 8.308], [9.595, 8.5, 13.62], [1.076, 1.503, 13.419], [7.04, 8.724, 6.134], [5.03, 2.256, 12.998], [6.897, 7.941, 12.54], [8.46, 1.379, 8.316], [5.468, 2.966, 9.825], [9.438, 10.467, 11.607], [4.424, 7.41, 6.88], [6.559, 7.736, 10.938], [5.634, 8.903, 5.33], [6.335, 5.135, 11.792], [9.078, 1.561, 11.803], [9.16, 6.843, 7.673], [8.917, 5.226, 5.622], [3.803, 1.308, 9.809], [7.93, 7.675, 10.083], [3.354, 1.25, 6.811], [6.888, 8.104, 7.655], [1.79, 6.129, 12.878], [7.098, 3.296, 6.038], [4.581, 2.198, 6.3], [8.854, 0.055, 7.466], [0.156, 10.394, 16.63], [0.988, 10.387, 13.18], [1.863, 7.658, 7.757], [7.752, 5.397, 12.462], [5.908, 6.291, 10.68], [5.985, 8.727, 13.693], [8.114, 7.74, 5.387], [9.122, 1.51, 22.291], [6.874, 1.683, 16.862], [8.058, 3.324, 16.718], [6.313, 1.507, 22.341], [9.123, 5.012, 22.288], [5.243, 8.775, 18.005], [1.383, 3.258, 20.529], [3.878, 8.508, 22.292], [2.875, 10.474, 16.603], [7.008, 8.536, 14.936], [4.643, 5.976, 14.764], [10.417, 10.256, 21.918], [6.434, 1.375, 14.95], [4.191, 3.244, 18.238], [3.873, 1.514, 22.287], [2.776, 5.051, 18.67], [7.75, 1.509, 20.818], [5.479, 3.336, 16.598], [3.914, 6.757, 20.332], [7.738, 10.279, 16.907], [9.129, 8.51, 22.291], [2.823, 3.189, 16.815], [5.009, 5.249, 12.749], [3.87, 5.012, 22.292], [6.312, 5.008, 22.342], [3.908, 3.265, 20.332], [6.763, 4.979, 16.971], [5.167, 6.758, 21.918], [6.91, 8.383, 16.968], [2.502, 5.01, 20.816], [9.415, 3.29, 18.259], [9.496, 6.721, 18.211], [4.12, 6.759, 18.164], [6.633, 3.259, 20.528], [10.42, 6.759, 21.913], [0.355, 6.543, 16.572], [5.28, 5.009, 18.441], [7.982, 1.61, 18.673], [8.159, 6.72, 16.622], [9.159, 3.257, 20.334], [1.5, 4.948, 17.07], [1.359, 1.513, 17.007], [7.75, 5.009, 20.817], [3.93, 10.274, 18.261], [9.162, 10.257, 20.334], [1.063, 5.009, 22.339], [5.549, 6.744, 16.698], [9.353, 10.277, 18.201], [1.063, 1.508, 22.345], [6.319, 8.51, 22.343], [6.636, 10.258, 20.526], [5.162, 3.259, 21.916], [6.517, 5.358, 14.958], [2.772, 8.445, 18.585], [6.638, 6.76, 20.531], [5.17, 10.257, 21.916], [1.386, 10.259, 20.529], [3.913, 10.255, 20.335], [7.997, 8.392, 18.68], [9.163, 6.76, 20.331], [3.05, 6.423, 16.454], [2.505, 8.51, 20.818], [2.499, 1.509, 20.818], [2.72, 1.502, 18.725], [8.043, 5.045, 18.658], [1.389, 6.76, 20.524], [0.105, 5.015, 18.574], [10.413, 3.257, 21.918], [0.314, 3.32, 16.746], [7.754, 8.509, 20.819], [1.07, 8.507, 22.341], [10.458, 8.507, 18.312], [8.331, 6.75, 14.088], [2.993, 4.324, 12.249], [1.426, 8.548, 16.664], [10.139, 2.122, 12.917], [3.376, 4.421, 14.467], [5.223, 1.328, 18.014], [-0.029, 1.517, 18.516], [7.581, 1.6, 12.432], [1.535, 1.704, 14.962], [3.795, 2.344, 14.821]]}, "run_times": ["melt and quench of 2 cells with the learned potential PET-MAD, 64 runs (154 atoms): 1,945 to 4,539 s each on 4 vCPUs (AMD EPYC, Intel Xeon).", "r²SCAN relaxation in VASP, 128 runs (154 atoms): 628 to 22,147 s each on 16 vCPUs (AMD EPYC, Intel Xeon).", "HSE06 single point in VASP, 4 runs (154 atoms): 990 to 1,889 s each on 16 vCPUs (AMD EPYC)."]}